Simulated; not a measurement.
{"formula": "Rb7O2I3", "space_group": "Cmmm", "property": "orbital make-up of the electronic states", "method": {"name": "r²SCAN+rVV10, with Löwdin's projections of the states", "program": "our DFT code", "known_error": "In our tests on 61 crystals, our DFT code and VASP agreed within 0.05 eV on a centre and 1 point on a share nine times in ten, but another choice of orbitals often changes a share by 10 to 60% of itself, and typically moves a centre by 0.1 eV, or by 0.3 for an early metal's d and 0.7 for a metal's p."}, "notes": ["Our DFT code projects the states on free atoms' orbitals, made orthogonal by Löwdin's method, and our own script averages over energy, so counts and shares are approximate.", "A shell's centre is the mean energy of the middle 80% of its filled states, over all its element's atoms, and its marks are the means around their 10% and 90% points. Its count includes its share of the bonds, so a formally empty shell has one too.", "What a shell has below the lowest energy that is counted, as in the 2s bands of N, O and F, is left out, so its count can be short.", "Energies are from the valence-band top, and states are counted down to −12 eV, or −17 for Rb 4p. A shell may have gaps between its marks, so its centre is a mean and needn't be a level. Weight in a distant band can pull a mark far out, and the centre too.", "The shares of the highest filled and the lowest empty state are means over any states that are degenerate with them. Those within 0.3 eV can differ, since a flatter band nearby can outweigh that state.", "These states are calculated without spin–orbit coupling, which would split I 5p and Rb 4p.", "The remaining notes are on the crystal's structure and ground state.", "The gap in r²SCAN+rVV10 is typically 20 to 30% too narrow, by our tests."], "caution": "Some of these results are doubtful; see the notes after them.", "values": {"filled_shells": {"Rb 4p": {"electrons_per_atom": 6.0, "centre_eV": -11.88, "lower_mark_eV": -12.4, "upper_mark_eV": -11.2}, "O 2p": {"electrons_per_atom": 5.4, "centre_eV": -0.6, "lower_mark_eV": -1.0, "upper_mark_eV": -0.2}, "I 5p": {"electrons_per_atom": 5.7, "centre_eV": -3.81, "lower_mark_eV": -4.2, "upper_mark_eV": -3.2}}, "shares_within_0.3_eV_of_the_valence_band_top_percent": {"O 2p": 92, "the rest": 8}, "shares_within_0.3_eV_of_the_conduction_band_bottom_percent": {"I 5p": 2, "O 2p": 1, "the rest": 97}, "shares_of_the_highest_filled_state_percent": {"O 2p": 94, "the rest": 6}, "shares_of_the_lowest_empty_state_percent": {"the rest": 100}}, "structure": {"cell": {"a": 5.58, "b": 27.8, "c": 5.444}, "sites": [["Rb", "2a", 0, 0, 0], ["Rb", "4i", 0, 0.1949, 0], ["Rb", "4i", 0, 0.4024, 0], ["Rb", "4j", 0, 0.0981, 0.5], ["O", "4i", 0, 0.1005, 0], ["I", "2c", 0.5, 0, 0.5], ["I", "4j", 0, 0.3103, 0.5]], "relaxed_in": "r²SCAN+rVV10", "starting_structure": "a calculated one from the Alexandria database"}, "ground_state": {"method": "r²SCAN+rVV10", "program": "our DFT code", "energy_above_hull_meV_per_atom": 9, "magnetic_order": "none"}, "notes_on_the_results": {"notes": ["The highest energy at which Rb 4p holds most of the states is −10.95 eV, and the next band begins 6.50 eV above that.", "The rest of the states lies in shells that aren't named, such as most elements' outer s, or in no orbital, as between the atoms. At the conduction-band bottom it is so large that the named shells are a poor description. Most metals' empty p shells aren't projected on, so their neighbours' counts and shares take in part of that weight.", "The remaining notes are on the crystal's structure and ground state.", "The crystal's strongest bonds, judged by their lengths, formed layers before its relaxation, and now form a three-dimensional network."]}, "run_times": {"this_property": ["Our DFT code, r²SCAN+rVV10 single point with density of states (12 atoms, 5×5×5 k-mesh, 10×10×10 k-mesh for the density of states): 62 s on 16 vCPUs (Intel Xeon)."]}}